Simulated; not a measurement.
{"formula": "ZnNiO(AsO4)", "space_group": "Pnma", "property": "relaxed structure and formation energy", "method": {"name": "r²SCAN+U (U = 2.4 eV on Ni)", "program": "dft", "known_error": "On oxides and halides with a U in our tests, it missed measured formation enthalpies by 0.03 eV per atom and volumes by 1% on average. Its competing phases and elements may have used any of our builds. Put on one zero, their energies agreed within 0.13 meV per atom in nine of ten, but about one magnetic run in fifty ended in another state."}, "notes": ["The hull is built from a list of measured and predicted phases of these elements, in the same method. Most of those were relaxed by a learned potential and then loosely by DFT, which in a few left the potential's cell as it was.", "The energies of the metals with a U, and of O₂, F₂ and Cl₂, each have a shift that is fitted to measured formation enthalpies.", "A label such as O1 counts that element's sites, in the structure's order.", "The formation energy is relative to hcp Zn, Ni's fitted energy, black As (not its usual form) and O₂'s fitted energy.", "In our tests on oxides, the gap in r²SCAN with a U missed measured ones by 0.5 eV on average, and was about as often too wide as too narrow.", "r²SCAN+U can choose the wrong magnetic order, or give one to a crystal that really has none."], "caution": "Some of these results are doubtful; see the notes after them.", "structure": {"cell": {"a": 7.807, "b": 5.951, "c": 8.08}, "sites": [["Zn", "4c", 0.0076, 0.25, 0.3102], ["Ni", "4a", 0, 0, 0], ["As", "4c", 0.3446, 0.25, 0.8202], ["O", "4c", 0.0028, 0.25, 0.5405], ["O", "4c", 0.1474, 0.25, 0.9057], ["O", "4c", 0.3924, 0.25, 0.4049], ["O", "8d", 0.1412, 0.5118, 0.2042]], "relaxed_in": "r²SCAN+U (U = 2.4 eV on Ni)", "before_relaxation": {"source": "a calculated one from the Materials Project", "space_group": "P2_12_12_1", "cell": {"a": 5.993, "b": 7.897, "c": 8.236}, "sites": [["Zn", "4a", 0.0279, 0.1985, 0.3107], ["Ni", "4a", 0.2405, 0.7524, 0.499], ["As", "4a", 0.0123, 0.0978, 0.6838], ["O", "4a", 0.0075, 0.3973, 0.898], ["O", "4a", 0.0076, 0.1339, 0.0864], ["O", "4a", 0.0334, 0.2472, 0.5339], ["O", "4a", 0.2347, 0.6247, 0.7081], ["O", "4a", 0.2443, 0.8934, 0.2987]]}}, "values": {"formation_energy_eV_per_atom": -1.344, "energy_above_hull_meV_per_atom": 77, "band_gap_eV": 0.41, "gap_is_direct": false, "least_direct_gap_eV": 0.63, "density_g_per_cm3": 4.94, "volume_Å3_per_atom": 11.73, "magnetic_order": "ferromagnetic", "kind_of_order_is_decided_in_this_method": true, "net_moment_μB_per_formula_unit": 1.0, "dimensions_of_bonding": 3, "is_polar": false, "nearest_neighbours_Å": {"As–O": 1.67, "Zn–O": 1.86, "Ni–O": 1.87}, "neighbours": {"Zn": "4 O (1 at 1.86, 1 at 1.96 and 2 at 2.06 Å) [ZnO₄, with angles of 82, 98, 115 and 151°]", "Ni": "6 O (2 at 1.87, 2 at 1.99 and 2 at 2.03 Å) [NiO₆ octahedron, angles 80 to 100°]", "As": "4 O (1 at 1.67, 1 at 1.69 and 2 at 1.70 Å) [AsO₄ tetrahedron, angles 107 to 113°]", "O1": "1 As at 1.67 Å and 1 Zn at 1.86 Å (As–O–Zn 133°)", "O2": "1 As at 1.69 Å and 2 Ni at 2.03 Å", "O3": "2 Ni at 1.87 Å and 1 Zn at 1.96 Å", "O4": "1 As at 1.70 Å, 1 Ni at 1.99 Å and 1 Zn at 2.06 Å"}, "shortest_distances_of_other_pairs_Å": {"Zn–Ni": 2.92, "Ni–Ni": 2.98}, "lowest_mixture_of_other_formulas": [{"formula": "Zn3(AsO4)2", "space_group": "P2_1/c", "share_of_atoms": 0.451, "formation_energy_eV_per_atom": -1.62, "structure_is_from": "the Materials Project"}, {"formula": "Ni3(AsO4)2", "space_group": "Cmce", "share_of_atoms": 0.361, "formation_energy_eV_per_atom": -1.414, "structure_is_from": "the Materials Project"}, {"formula": "ZnNi2O4", "space_group": "I4_1/a", "share_of_atoms": 0.146, "formation_energy_eV_per_atom": -1.222, "structure_is_from": "the Materials Project"}, {"formula": "O2", "share_of_atoms": 0.042}], "energy_above_that_mixture_meV_per_atom": 77}, "notes_on_the_results": {"notes": ["DFT reaches this structure both by itself and after a learned potential has taken the relaxation's first steps. No distortion of lower symmetry was looked for, except any that an order of spins or orbitals brings, so the crystal may be unstable against one.", "The crystal's relaxation began in space group P2_12_12_1 with 32 atoms in the primitive cell, and ended within 0.03 Å of the higher symmetry of space group Pnma.", "Through its 4 O, Zn shares edges with 2 Ni, and corners with 3 As. Through its 6 O, Ni shares edges with 2 Zn and 2 Ni, and corners with 4 As. Through its 4 O, As shares corners with 3 Zn and 4 Ni.", "No other structure of this formula was found to lie lower.", "The gap depends on the magnetic order: on the k-points of the final runs in r²SCAN+U, an order with opposed spins at +2.0 meV per Ni has a gap about 0.5 eV wider than the given order's.", "Occupations of the d shells' natural orbitals, out of 1 for each spin, with U = 2.4 eV on Ni: Ni, majority 1.00 × 2, 0.99, 0.98, 0.66 and minority 1.00 × 2, 0.99, 0.32, 0.18.", "The electrons with a U may settle in several states, and this is the lowest that a search found in this cell.", "The band gap is indirect, from Γ to the zone-boundary point k = (0, 0.5, 0.5). Both edges of the gap belong to the majority spin. The least direct gap within one spin lies at the zone-boundary point k = (0, 0.5, 0.5). Here k is in the reciprocal axes of the conventional cell."]}, "run_times": {"relaxation_and_ground_state": ["The learned potential PET-OMat, first guess at the structure, which DFT may not use (32 atoms): 17 s on 4 vCPUs (AMD EPYC).", "r²SCAN+U single point, 9 runs (32 atoms): from 31 s (36 k-points, light settings) to 88 s (24 k-points, spin-polarised) on 4 vCPUs (Intel Xeon), summing to 8.7 min.", "r²SCAN+U single point, 20 runs (spin-polarised): from 16 s (32 atoms, 36 k-points, light settings) to 1.9 min (32 atoms, 128 k-points) on 16 vCPUs (Intel Xeon), summing to 13 min.", "r²SCAN+U search for the lowest filling of the orbitals, 4 runs (32 atoms, 8 k-points, spin-polarised, light settings): 82 to 94 s each on 4 vCPUs (Intel Xeon), summing to 5.9 min.", "r²SCAN+U relaxation, 7 runs (spin-polarised): from 77 s (32 atoms, 24 k-points, 8 steps) to 4.3 min (64 atoms, 64 k-points, 2 steps) on 16 vCPUs (Intel Xeon), summing to 20 min.", "r²SCAN+U single point with band energies, 3 runs (32 atoms, 128 k-points, spin-polarised): from 57 s (bands at 7 k-points) to 2.0 min (bands at 94 k-points) on 16 vCPUs (Intel Xeon), summing to 4.0 min.", "Together these used 11 vCPU-hours."]}}